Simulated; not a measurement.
{"formula": "Hf2SbTe2", "space_group": "P2_1/m", "property": "Bader charges", "method": {"name": "r²SCAN+rVV10, with Bader's analysis of the density", "program": "our DFT code", "known_error": "In our tests on over 100 crystals, our DFT code's and VASP's mean charges of an element differed by 0.01 e in the median, and by about 0.3 e at most, in perchlorates, where our DFT code's match a calculation with all the electrons."}, "notes": ["Sites are numbered by element in the order of the structure's list, and are given only where an element's atoms differ by 0.05 e or more.", "A Bader charge is not an oxidation state: in a salt it's usually smaller, and in an alloy it also counts how the atoms share the space.", "Our own script averages the atoms' charges, and gives any maximum of the density on a bond between two like atoms of a non-metal or metalloid to those atoms.", "Electrons between the atoms, as in an electride, count as an atom's unless the density has a maximum there.", "The values leave out spin–orbit coupling."], "structure": {"cell": {"a": 7.086, "b": 4.002, "c": 10.171, "beta": 104.45}, "sites": [["Hf", "2e", 0.129, 0.25, 0.1578], ["Hf", "2e", 0.256, 0.25, 0.4941], ["Sb", "2e", 0.9934, 0.25, 0.6739], ["Te", "2e", 0.5297, 0.25, 0.3245], ["Te", "2e", 0.7362, 0.25, 0.9992]], "relaxed_in": "r²SCAN+rVV10", "starting_structure": "a calculated one from the Alexandria database"}, "values": {"mean_charges_e": {"Hf": 1.61, "Sb": -1.25, "Te": -0.98}, "charges_of_unlike_sites_e": {"Hf1": 1.64, "Hf2": 1.57, "Te1": -1.03, "Te2": -0.93}, "mean_basin_volumes_Å3": {"Hf": 15.6, "Sb": 34.5, "Te": 37.0}}, "ground_state": {"method": "r²SCAN+rVV10", "program": "our DFT code", "energy_above_hull_meV_per_atom": 43, "magnetic_order": "none"}, "run_times": {"this_property": ["Our DFT code, r²SCAN+rVV10 single point with Bader charges (10 atoms, 336 k-points): 43 s on 16 vCPUs (Intel Xeon)."]}}